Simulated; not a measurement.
{"formula": "BaPdNp2S4", "space_group": "Cmcm", "property": "effective masses", "method": {"name": "r²SCAN without spin–orbit coupling or phonons, as the bare bands' conductivity masses, averaged over each edge's carriers at 300 K", "program": "The DFT code and BoltzTraP2 26.3.1", "known_error": "We have no test on magnets or on f bands, whose masses depend strongly on the functional."}, "notes": ["A carrier's mass is the harmonic mean over directions.", "The distance to the next band is the least at one k-point, among the states within 0.1 eV of the edge.", "The moments are held in their order, which a real crystal may have lost at 300 K. Another order, even of nearly the same energy, can halve or double a heavy mass.", "In reality an actinide's 5f bands are much changed by spin–orbit coupling and by correlation, which are left out, so the figures for any edge that is made of them are only a rough guide.", "Coordinates of k are in the reciprocal axes of the conventional cell.", "The remaining notes are on the crystal's structure and ground state.", "A partly filled 5f shell has several states in r²SCAN, and a calculation can end in one that is up to 0.1 eV per atom above the lowest, with another gap and another ranking of the magnetic orders.", "The ground state's moments on neptunium are the spins alone, without the orbital moments that spin–orbit coupling brings. The real moments on neptunium, and their order, may be quite different, or they may vanish.", "r²SCAN puts the filled 5f levels of neptunium too high and the empty ones too low, so the real gap may be much wider than r²SCAN's.", "With spin–orbit coupling a gap in r²SCAN is usually too narrow, so it needn't be nearer the real one than the gap without.", "r²SCAN can choose the wrong magnetic order, or give one to a crystal that really has none."], "caution": "Some of these results are doubtful; see the notes after them.", "structure": {"cell": {"a": 4.106, "b": 13.703, "c": 13.914}, "sites": [["Ba", "4c", 0, 0.1124, 0.25], ["Pd", "4c", 0, 0.8431, 0.25], ["Np", "8f", 0, 0.367, 0.0672], ["S", "4a", 0, 0, 0], ["S", "4c", 0, 0.4469, 0.25], ["S", "8f", 0, 0.2691, 0.6112]], "relaxed_in": "r²SCAN", "starting_structure": "a calculated one from the Alexandria database"}, "values": {"electron_mass_mₑ": 0.9, "electron_masses_by_direction_mₑ": {"along b": 0.58, "along a": 0.74, "along c": 3.9}, "electron_density_of_states_mass_mₑ": 1.0, "effective_density_of_conduction_states_at_300_K_per_cm3": 2.6e+19, "conduction_bottom_at": "zone-boundary point k = (0, 1, 0.5)", "distance_to_the_next_conduction_band_of_its_spin_eV": 0.38, "hole_mass_mₑ": 1.6, "hole_masses_by_direction_mₑ": {"along a": 0.93, "along b": 1.3, "along c": 11}, "hole_density_of_states_mass_mₑ": 1.5, "effective_density_of_valence_states_at_300_K_per_cm3": 4.8e+19, "valence_top_at": "Γ", "distance_to_the_next_valence_band_of_its_spin_eV": 0.18}, "ground_state": {"method": "r²SCAN", "program": "dft", "energy_above_hull_meV_per_atom": 0, "magnetic_order": "antiferromagnetic"}, "notes_on_the_results": {"notes": ["Spin–orbit coupling, which is left out, takes much of r²SCAN's gap, so the real masses may be far from these, and even several times lighter.", "The gap of these bands, 0.13 eV, is well under HSE06's, 0.69, so their edges may be other states than the real ones, or have other shapes."]}, "run_times": {"this_property": ["r²SCAN single point with band energies, 5 runs (16 atoms, 96 k-points, spin-polarised): from 2.5 min (bands at 250 k-points) to 4.9 min (bands at 320 k-points) on 16 vCPUs (Intel Xeon), summing to 18 min.", "BoltzTraP2, band interpolation and Boltzmann transport (16 atoms, 12 bands, 462 irreducible k-points): 9 s on 4 vCPUs (AMD EPYC).", "Together these used 4.9 vCPU-hours."]}}